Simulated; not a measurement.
{"formula": "Y3Sn2Si2", "space_group": "C2/m", "property": "Mössbauer parameters", "of": {"nucleus": "119Sn"}, "method": {"name": "r²SCAN", "program": "dft", "known_error": "In our tests its isomer shifts missed 27 measured ones by 0.12 mm/s on average, and its splittings were typically a quarter off, and too large for tin(II)."}, "notes": ["The parameters are for atoms at rest. Velocities are for the γ ray of 23.87 keV. The splitting has the sign of eQVzz, for the excited level's tabulated quadrupole moment Q of −132 mb (Stone, IAEA, INDC(NDS)-0833, 2021).", "The isomer shift is against CaSnO₃ or SnO₂, from the density at the nucleus by a straight line that is fitted to the measured shifts of 27 sites. How well it ranks similar crystals hasn't been tested.", "Spin–orbit coupling is left out, which can move the gradients at and beside Sn. In our tests it moved some heavy elements' by next to nothing, and Bi's in Bi₂Se₃ by over half."], "values": {"sites": {"Sn": {"isomer_shift_mm_per_s": 1.88, "quadrupole_splitting_mm_per_s": 1.14, "Vzz_1e21_V_per_m2": -13.7, "asymmetry": 0.21, "Vzz_axis": "along b"}}}, "structure": {"cell": {"a": 11.108, "b": 4.275, "c": 7.811, "beta": 115.39}, "sites": [["Y", "2a", 0, 0, 0], ["Y", "4i", 0.1802, 0, 0.6537], ["Sn", "4i", 0.4571, 0, 0.6678], ["Si", "4i", 0.2935, 0, 0.0699]], "relaxed_in": "r²SCAN", "starting_structure": "a calculated one from the Alexandria database"}, "ground_state": {"method": "r²SCAN", "program": "dft", "energy_above_hull_meV_per_atom": 69, "magnetic_order": "none"}, "notes_on_the_results": {"notes": ["By Löwdin's projections, Sn's valence shell holds 1.33 s and 3.01 p electrons, of which the p orbital along the axis of Vzz holds 1.14 electrons, and the two across it 0.94 each on average. These counts move charge from anions to cations, so they compare only between sites with like neighbours, and to about 0.03 electron. In our tests such counts followed large changes of a gradient, but not always those of about 10%. In a few test crystals an s electron was worth about +3.6 mm/s of shift, and a p electron −0.4."]}, "run_times": {"this_property": ["r²SCAN single point with electric field gradients, 2 runs (7 atoms): 19 s (1,152 k-points) and 35 s (2,700 k-points) on 16 vCPUs (Intel Xeon).", "r²SCAN single point (7 atoms, 525 k-points): 8 s on 16 vCPUs (Intel Xeon).", "Together these used 17 vCPU-minutes."]}}